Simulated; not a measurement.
{"formula": "HfZrMnFe", "space_group": "F-43m", "property": "optical response and colour of a metal", "method": {"name": "r²SCAN", "program": "dft", "known_error": "In our tests on 21 metals, its reflectance near 633 nm missed the measured one by 4 percentage points in the median, but by 19 to 28 in copper, TiN and AuAl₂, and in an earlier test by 38 in VN."}, "notes": ["The spectrum is that of independent particles, without local fields or spin–orbit coupling. The free electrons' damping isn't calculated, but taken as 0.1 eV. The transitions between bands are smeared by 0.1 eV, and their lifetimes, which would smooth peaks and dips, are left out.", "A reflectance is a flat surface's at normal incidence, and the colour is that of its mirror reflection in daylight. They and ε are means over polarisations. The film is free-standing and has that mean ε, and the sunlight is AM1.5G. The sphere is far smaller than the wavelength, and a value for a range is a mean over photon energy. The dip is the lowest clear local minimum from 390 to 750 nm, and its place is only rough.", "These are the figures of the magnetic order that is given, and can change much with that order. The plasma energy and colour can be far off if the moments are false.", "The lowest plasmon is taken as the first energy at which ε₁ rises through zero with an ε₂ under 2, or under 5 if that zero is sharp. The strongest peak of energy loss can lie far higher. Over 8 eV ε₁ often grazes zero, so the plasmon can be many eV wide, and another zero could have counted. Its energy hasn't been tested against measurement.", "The remaining notes are on the crystal's structure and ground state.", "r²SCAN puts the magnetic metals Cr, Fe and Co too low in energy beside many of their compounds, so one that has been made can seem unstable, most of all where that element is among its competing phases.", "r²SCAN can give a metal moments that are too large, or that the real one lacks, and can choose the wrong order."], "values": {"unscreened_plasma_energy_of_free_electrons_eV": 5.26, "lowest_plasmon_eV": 17.4, "interband_onset_eV": null, "reflectance_percent": {"450 nm": 45, "550 nm": 42, "633 nm": 41, "650 nm": 43}, "permittivity_at_633_nm": {"ε1": 0.88, "ε2": 10}, "dip_in_reflectance": {"wavelength_nm": 600, "reflectance_percent": 39}, "interband_ε2": {"0.5 eV": 37, "0.75 eV": 40, "1 eV": 21, "1.25 eV": 15, "1.5 eV": 13, "2 eV": 10, "3 eV": 13, "5 eV": 12}, "colour_CIELAB": {"L*": 70, "a*": 0, "b*": -4, "C*": 4}, "sunlight_absorbed_by_an_opaque_piece_percent": 43, "daylight_through_a_10_nm_film_percent": 35, "absorption_of_a_small_sphere_in_water_um2_per_um3": {"400 to 700 nm": 17, "700 to 1350 nm": 8.0}, "mean_interband_ε2_from_800_to_2500_nm": 24}, "structure": {"cell": {"a": 6.545}, "sites": [["Hf", "4a", 0, 0, 0], ["Zr", "4b", 0.5, 0.5, 0.5], ["Mn", "4c", 0.25, 0.25, 0.25], ["Fe", "4d", 0.75, 0.75, 0.75]], "relaxed_in": "r²SCAN", "starting_structure": "a calculated one from the Alexandria database"}, "ground_state": {"method": "r²SCAN", "program": "dft", "energy_above_hull_meV_per_atom": 140, "magnetic_order": "ferrimagnetic"}, "notes_on_the_results": {"notes": ["The mean ε₁ first rises through zero at 1.92 eV, but with an ε₂ of 10 that is too damped to count as a plasmon. The lowest zero that is sharp, or has little loss, is the plasmon at 17.40 eV.", "Up to 8 eV, the mean ε₂ of the transitions between bands has local peaks of 14 at 2.7 eV and 13 at 4.4 eV. It is already over 1 at 0.3 eV, the lowest energy that is looked at, so no onset is given. A clear window, in which it stays under 1 just above the plasmon, is looked for only where the plasmon lies under 5 eV.", "Between 0.5 and 5 eV, a small sphere of it in water absorbs with its most prominent peak at 3.68 eV, where its cross-section for each volume is 32 μm² per μm³ and ε is 1.2 + 10i. By 5 eV that cross-section has risen further, to 44. The sphere's plasmon needs ε₁ near −3.5 and a small ε₂."]}, "run_times": {"this_property": ["r²SCAN single point with independent-particle optics (4 atoms, 15×15×15 k-mesh, 79 bands, k·p interpolation between the k-points, spin-polarised): 3.2 min on 4 vCPUs (Intel Xeon)."]}}